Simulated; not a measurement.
{"formula": "C24H28O11S2", "space_group": "C2", "property": "Bader charges", "method": {"name": "r²SCAN+rVV10, with Bader's analysis of the density", "program": "our DFT code", "known_error": "In our tests on over 100 crystals, our DFT code's and VASP's mean charges of an element differed by 0.01 e in the median, and by about 0.3 e at most, in perchlorates, where our DFT code's match a calculation with all the electrons."}, "notes": ["Sites are numbered by element in the order of the structure's list, and are given only where an element's atoms differ by 0.05 e or more.", "A Bader charge is not an oxidation state: in a salt it's usually smaller, and in an alloy it also counts how the atoms share the space.", "Our own script averages the atoms' charges, and gives any maximum of the density on a bond between two like atoms of a non-metal or metalloid to those atoms.", "The remaining notes are on the crystal's structure and ground state.", "In a crystal of molecules, the gap in r²SCAN+rVV10 was typically 35 to 45% narrower than by G₀W₀ in our tests."], "values": {"mean_charges_e": {"C": 0.22, "H": 0.07, "O": -1.26, "S": 3.27}, "charges_of_unlike_sites_e": {"C1": 0.46, "C2": 0.41, "C3": 0.51, "C4": -0.02, "C5": -0.22, "C6": 1.63, "C7": -0.03, "C8": -0.01, "C9": -0.04, "C10": -0.02, "C11": -0.02, "C12": -0.04, "H1": 0.1, "H2": 0.04, "H3": 0.13, "H4": 0.02, "H5": 0.06, "H6": 0.06, "H7": 0.08, "H8": 0.1, "H9": 0.1, "H10": 0.06, "H11": 0.07, "H12": 0.08, "H13": 0.06, "H14": 0.07, "O1": -1.08, "O2": -1.38, "O3": -1.38, "O4": -1.23, "O5": -1.15, "O6": -1.24}, "mean_basin_volumes_Å3": {"C": 9.4, "H": 6.3, "O": 16.5, "S": 5.5}}, "structure": {"cell": {"a": 15.325, "b": 5.551, "c": 14.696, "beta": 91.5}, "sites": [["C", "4c", 0.0477, 0, 0.0163], ["C", "4c", 0.0496, 0.7215, 0.1492], ["C", "4c", 0.0629, 0.7409, 0.048], ["C", "4c", 0.1005, 0.1275, 0.5506], ["C", "4c", 0.1512, 0.4748, 0.3232], ["C", "4c", 0.1711, 0.1879, 0.9528], ["C", "4c", 0.1634, 0.6907, 0.3701], ["C", "4c", 0.1858, 0.0783, 0.5987], ["C", "4c", 0.2129, 0.2484, 0.8649], ["C", "4c", 0.1992, 0.866, 0.6484], ["C", "4c", 0.2197, 0.3133, 0.3126], ["C", "4c", 0.245, 0.7408, 0.4084], ["H", "4c", -0.0139, 0.7899, 0.1684], ["H", "4c", 0.0516, -0.0053, 0.5685], ["H", "4c", 0.0601, 0.1343, 0.0691], ["H", "4c", 0.1087, 0.1235, 0.4768], ["H", "4c", 0.0761, 0.3064, 0.5672], ["H", "4c", 0.1005, 0.8199, 0.1869], ["H", "4c", 0.1281, 0.6779, 0.0309], ["H", "4c", 0.1092, 0.8145, 0.3763], ["H", "4c", 0.1456, 0.7407, 0.6557], ["H", "4c", 0.1644, 0.2656, 0.8096], ["H", "4c", 0.2505, 0.4135, 0.8739], ["H", "4c", 0.2091, 0.1471, 0.2752], ["H", "4c", 0.2448, 0.4069, 0.554], ["H", "4c", 0.2434, 0.6, 0.1518], ["O", "2a", 0, 0.5943, 0], ["O", "4c", 0.0159, 0.5572, 0.683], ["O", "4c", 0.0367, 0.1469, 0.2782], ["O", "4c", 0.0547, 0.4671, 0.1723], ["O", "4c", 0.0984, 0.0545, 0.9382], ["O", "4c", 0.1978, 0.2472, 0.0277], ["S", "4c", 0.0479, 0.403, 0.2771]], "relaxed_in": "r²SCAN+rVV10", "starting_structure": "a measured one from the Crystallography Open Database"}, "ground_state": {"method": "r²SCAN+rVV10", "program": "our DFT code", "energy_above_hull_meV_per_atom": 218, "magnetic_order": "none"}, "notes_on_the_results": {"notes": ["The basins leave out 5% of the cell, where the density is under 0.001 electrons per bohr³.", "The remaining notes are on the crystal's structure and ground state.", "Its volume ends 7% smaller than in the measured structure from which it began. The calculation leaves out thermal and zero-point expansion."]}, "run_times": {"this_property": ["Our DFT code, r²SCAN+rVV10 single point with Bader charges (65 atoms, 80 k-points): 59 s on 16 vCPUs (Intel Xeon)."]}}